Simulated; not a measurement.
{"material": "amorphous Ge₂₀As₁₉Te₆₁", "family": "infrared chalcogenide glasses", "design": {"base": "Te", "second": "As", "second_percent": 19, "third": "Ge", "third_percent": 20, "fourth": null, "fourth_percent": 0}, "nominal_atomic_percent": {"As": 19.0, "Ge": 20.0, "Te": 61.0}, "method": "One cell of this glass, which learned potentials quenched from the melt and DFT then relaxed. One cell's values scatter about the glass's. The melts were cooled under a load, which was chosen to bring six trial glasses near their measured densities. So fast a quench leaves more disorder than a real glass has, and the composition may really crystallise or unmix. VASP then calculated the cells in r²SCAN+rVV10 at one k-point, without spin. A cell counts as relaxed if no force is over 0.15 eV/Å. A learned potential proposes how the ions follow a strain or a field, and directions in which it slides are pinned. That can leave one cell's modulus a fifth too high. The moduli are Voigt's averages, an upper bound. Neighbours are counted within 0.4 Å of the sum of their covalent radii but not across four-membered rings, and their means are over the atoms. The mean bond length averages each kind of bond's median. The formation energy is from the elements' crystals and molecules, whose runs had their own cutoff and k-meshes, with no correction. The electrons' responses are plain r²SCAN's. The spectrum is of independent electrons on a finer mesh, with the empty bands raised by HSE06's shift. Tauc's line is fitted where α is 100,000 to 400,000 per cm. The index is at 1550 nm, from that spectrum alone. The index leaves out the defects' absorption, below the Tauc gap or under 0.25 eV in r²SCAN. A nearly gapless cell's index can be a fifth from the others'.", "check_against_measurements": {"summary": "Against measurements on chalcogenide films and glasses, this method's mean error, and its root-mean-square error in a change, were: density 3% low and 4% (32 cases, and 1 with no value); Young's modulus 14% low and 20% (32 cases); index 7% high and 11% (18 cases); dielectric constant κ 4% high and 24% (8 cases, and 2 with no value); Tauc gap 22% low and 29% (27 cases). Over amorphous materials of all sorts, they were 1% high and 2% for 50 bond lengths, and 1% high and 13% for 53 coordination numbers. Between like materials the Tauc gap did no better than predicting no change. There were too few cases to judge dielectric constant κ. No formation energy or thermal conductivity was compared.", "properties": {"density": {"bar": "met", "least_change_taken_as_resolved": "10%"}, "Young's modulus": {"bar": "missed, with an error in a change of 20%, against a bar of 13% and 44% for predicting no change", "least_change_taken_as_resolved": "22%"}, "refractive index": {"bar": "missed, with an error in a change of 11%, against a bar of 3.5% and 22% for predicting no change", "least_change_taken_as_resolved": "13%"}, "mean bond length": {"bar": "missed, with an error in a change of 2.7% among films, against a bar of 2% and 22% for predicting no change", "least_change_taken_as_resolved": "4%"}, "mean coordination number": {"bar": "missed, with an error in a change of 13% (15% among films), against a bar of 10% and 69% for predicting no change", "least_change_taken_as_resolved": "17%"}}, "failed": {"Tauc gap, between like materials": "an error in a change of 29%, against a bar of 9% and 24% for predicting no change"}}, "atoms_in_the_cell": {"As": 20, "Ge": 20, "Te": 62}, "density_g_per_cm3": 5.309, "youngs_modulus_gpa": 21.33, "mean_coordination": 2.608, "mean_bond_length_angstrom": 2.648, "formation_energy_ev_per_atom": 0.086, "bulk_modulus_gpa": 17.399, "shear_modulus_gpa": 8.231, "failures": [], "structure_from_the_learned_potential": {"cubic_cell_side_angstrom": 14.921, "positions_angstrom": {"As": [[5.131, 9.944, 4.862], [7.405, 3.832, 12.312], [5.591, 12.129, 12.385], [4.651, 10.193, 11.196], [2.175, 1.33, 10.89], [8.414, 2.096, 6.351], [1.846, 13.82, 13.445], [2.9, 11.705, 14.221], [6.206, 6.785, 7.632], [5.601, 4.324, 6.072], [13.243, 13.668, 0.184], [3.755, 6.976, 7.513], [2.412, 10.247, 12.298], [10.381, 2.676, 8.797], [3.42, 4.52, 7.201], [14.304, 5.011, 2.986], [5.829, 5.56, 13.179], [5.227, 11.342, 1.001], [3.775, 14.827, 12.181], [12.486, 1.031, 14.534]], "Ge": [[13.44, 2.06, 1.614], [11.263, 12.65, 13.954], [10.744, 2.997, 4.195], [8.086, 4.909, 1.625], [9.861, 9.726, 11.445], [11.102, 6.35, 11.252], [4.541, 14.723, 2.589], [8.679, 6.814, 13.8], [6.904, 13.042, 10.44], [7.119, 1.446, 4.375], [14.286, 8.372, 3.321], [10.765, 0.288, 8.387], [3.451, 8.718, 3.416], [0.945, 12.864, 2.409], [11.982, 13.772, 2.301], [12.969, 4.7, 10.881], [8.595, 8.814, 6.738], [10.546, 13.712, 10.349], [0.814, 7.341, 9.853], [3.569, 11.608, 9.499]], "Te": [[0.731, 10.907, 0.481], [3.518, 4.141, 12.978], [11.928, 4.21, 1.948], [5.29, 13.159, 8.398], [11.91, 2.345, 10.894], [12.536, 9.825, 1.972], [8.785, 1.941, 2.428], [1.891, 0.028, 0.939], [1.262, 9.782, 4.338], [1.615, 5.141, 5.365], [1.418, 0.099, 4.774], [1.995, 0.164, 8.488], [1.541, 12.701, 10.67], [8.643, 5.478, 10.604], [12.624, 11.815, 3.907], [14.592, 4.465, 12.901], [14.84, 7.558, 12.288], [7.493, 0.617, 10.601], [14.899, 6.88, 1.304], [2.426, 7.924, 13.749], [4.818, 1.55, 13.999], [11.721, 11.288, 7.578], [14.273, 5.482, 8.696], [12.126, 3.528, 7.034], [14.501, 1.557, 12.931], [12.263, 10.809, 12.347], [9.073, 14.486, 6.564], [6.688, 7.756, 5.136], [3.427, 7.131, 10.107], [10.045, 6.627, 7.18], [0.173, 9.542, 8.534], [6.128, 14.207, 0.462], [13.03, 0.702, 3.812], [8.297, 7.671, 1.397], [0.821, 3.21, 1.639], [3.474, 1.098, 6.206], [12.98, 12.755, 10.387], [9.6, 14.341, 12.679], [3.499, 12.286, 3.133], [3.443, 6.084, 3.537], [14.478, 2.01, 7.841], [9.236, 5.389, 4.659], [2.556, 10.329, 7.493], [5.555, 4.737, 0.744], [9.263, 4.13, 14.182], [6.401, 13.933, 4.489], [12.945, 7.311, 5.228], [11.371, 8.349, 9.583], [9.054, 11.696, 9.492], [9.398, 13.882, 1.829], [3.442, 3.544, 10.272], [4.957, 2.857, 3.908], [6.939, 9.093, 8.773], [6.938, 10.359, 13.737], [13.16, 14.456, 7.545], [6.358, 2.574, 7.946], [10.706, 7.475, 3.252], [4.499, 8.686, 1.006], [9.814, 11.269, 0.725], [9.898, 10.737, 5.546], [11.243, 7.485, 13.604], [6.926, 10.756, 3.122]]}}, "structure_relaxed_by_dft": {"cubic_cell_side_angstrom": 15.033, "positions_angstrom": {"As": [[5.267, 9.992, 4.789], [7.483, 3.838, 12.541], [5.541, 12.402, 12.399], [4.601, 10.444, 11.227], [2.143, 1.693, 11.359], [8.385, 2.112, 6.485], [1.846, 14.001, 13.46], [2.955, 11.931, 14.261], [6.209, 6.76, 7.619], [5.48, 4.184, 6.179], [13.293, 13.803, 0.23], [3.715, 6.96, 7.526], [2.354, 10.566, 12.308], [10.469, 2.773, 8.857], [3.267, 4.498, 7.239], [14.419, 4.872, 3.243], [5.945, 5.613, 13.511], [5.403, 11.356, 0.986], [3.795, 0.096, 12.312], [12.435, 1.034, 14.769]], "Ge": [[13.44, 1.975, 1.755], [11.344, 12.754, 14.083], [10.74, 2.869, 4.242], [8.232, 5.042, 1.728], [9.875, 9.824, 11.549], [11.135, 6.399, 11.351], [4.347, 14.886, 2.408], [8.749, 6.907, 13.924], [6.994, 13.208, 10.497], [7.152, 1.446, 4.424], [14.467, 8.364, 3.322], [10.834, 0.35, 8.461], [3.65, 8.697, 3.305], [0.939, 12.927, 2.344], [12.015, 13.759, 2.378], [13.057, 4.767, 10.999], [8.655, 8.807, 6.824], [10.621, 13.854, 10.444], [0.814, 7.481, 9.789], [3.654, 11.691, 9.338]], "Te": [[0.74, 11.097, 0.361], [3.504, 4.526, 13.222], [11.981, 4.145, 2.091], [5.588, 12.959, 8.199], [12.008, 2.389, 10.94], [12.748, 9.797, 1.931], [8.783, 1.897, 2.458], [1.864, 0.038, 0.847], [1.421, 9.774, 4.187], [1.673, 5.477, 5.315], [1.82, 14.434, 5.287], [2.099, 0.557, 8.967], [1.566, 13.124, 10.085], [8.666, 5.509, 10.776], [12.708, 11.745, 3.922], [14.57, 4.449, 13.124], [14.825, 7.772, 12.194], [7.571, 0.678, 10.626], [0.151, 6.629, 1.525], [2.232, 8.194, 13.473], [4.841, 1.673, 14.134], [11.798, 11.342, 7.697], [14.388, 5.564, 8.759], [12.209, 3.562, 7.017], [14.498, 1.649, 13.192], [12.308, 10.928, 12.431], [9.088, 14.634, 6.669], [6.751, 7.749, 5.16], [3.446, 7.315, 10.14], [10.081, 6.587, 7.194], [0.269, 9.645, 8.351], [6.1, 14.538, 0.431], [12.99, 0.593, 3.945], [8.33, 7.739, 1.414], [0.779, 3.018, 1.887], [4.149, 0.148, 6.303], [13.054, 12.858, 10.49], [9.719, 14.454, 12.821], [3.541, 12.367, 3.047], [3.691, 6.06, 3.5], [14.468, 2.115, 7.844], [9.324, 5.427, 4.639], [2.719, 10.347, 7.338], [5.706, 4.638, 0.917], [9.364, 4.172, 14.354], [6.352, 14.004, 4.43], [13.059, 7.379, 5.222], [11.377, 8.398, 9.66], [9.144, 11.81, 9.579], [9.408, 13.849, 1.899], [3.257, 3.945, 10.531], [4.767, 2.575, 4.16], [6.917, 9.056, 8.802], [7.15, 10.864, 13.735], [13.234, 14.618, 7.614], [6.324, 2.507, 8.128], [10.798, 7.557, 3.211], [4.558, 8.845, 0.852], [10.066, 11.292, 0.796], [10.046, 10.673, 5.616], [11.311, 7.615, 13.694], [7.095, 10.835, 3.095]]}}, "run_times": ["melt and quench on a learned NEP in LAMMPS, and an anneal on PET-MAD-S 1.6, 6 runs (98 to 102 atoms): 970 to 1,020 s each on 4 vCPUs (AMD EPYC).", "r²SCAN+rVV10 relaxation in VASP, 6 runs (98 to 102 atoms): 885 to 1,417 s each on 16 vCPUs (AMD EPYC, Intel Xeon).", "r²SCAN response to a field in VASP, with no result, 3 runs: 61 to 140 s each on 16 vCPUs (AMD EPYC, Intel Xeon).", "r²SCAN+rVV10 elastic constants in VASP, 6 runs (98 to 102 atoms): 889 to 1,583 s each on 16 vCPUs (AMD EPYC, Intel Xeon).", "HSE06 levels in VASP, 4 runs (98 to 102 atoms): 214 to 282 s each on 16 vCPUs (AMD EPYC, Intel Xeon).", "r²SCAN optical spectrum in VASP, 4 runs (98 to 102 atoms): 730 to 879 s each on 16 vCPUs (AMD EPYC, Intel Xeon).", "r²SCAN response to a field in VASP (98 atoms): 3,348 s on 16 vCPUs (AMD EPYC).", "r²SCAN+rVV10 force constants in VASP (98 atoms): 621 s on 16 vCPUs (AMD EPYC)."]}